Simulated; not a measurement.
{"series": "desorption of a radical, as the crystal changes (reaction: H* → H(g); face: (111)B-2×2; cover of the other sites: none; other atom's group: nothing; at a surface As adatom)", "what_changes": "the crystal", "about": "These values are gathered from the members' own records, and the series may have further members that aren't given here. A pair of members is compared in the methods that have both. The methods disagree on it if two put it in opposite orders, each by more than any stated margin, and it's otherwise too close to tell if one is within that margin. Signs are counted likewise. A percentage is null where the mean size is within the margin. Agreement between methods doesn't show that they're right.", "quantities": [{"quantity": "the desorption energy, in eV", "methods_and_checks": ["Plane-wave PAW DFT on slabs in the DFT code, with no zero-point terms. A learned potential proposed the structures, r²SCAN+rVV10 converged them, and any other method is a single point on those. Too few measurements were found to check this sort of step. Against the measured barrier to methyl's desorption from GaAs(001), whose face and coverage needn't be ours, r²SCAN+rVV10 was 0.37 eV too low (19% of its size). On the same structures the error was 0.26 eV (13%) in HSE06-D3(BJ), 0.36 eV (18%) in rev-vdW-DF2, 0.74 eV (38%) in RPBE. RPBE has no dispersion term, so can put a state that dispersion binds, as it does a large adsorbed molecule, far too high. The methods' agreement is therefore also counted without it."], "members": [{"member": "GaAs", "note": "Its own record lists a doubt.", "r²SCAN+rVV10": 1.29, "HSE06-D3(BJ)": 1.16, "rev-vdW-DF2": 1.34, "RPBE": 1.16}, {"member": "InAs", "note": "Its own record lists a doubt.", "r²SCAN+rVV10": 1.37, "HSE06-D3(BJ)": 1.27, "rev-vdW-DF2": 1.4, "RPBE": 1.22}], "agreement": {"margin": 0.03, "all methods but RPBE": {"on_each_member's_sign": {"agree": 2, "disagree": 0}, "on_each_pair's_order": {"agree": 1, "disagree": 0}}, "all methods": {"on_each_member's_sign": {"agree": 2, "disagree": 0}, "on_each_pair's_order": {"agree": 1, "disagree": 0}}, "HSE06-D3(BJ) against r²SCAN+rVV10": {"on_each_member's_sign": {"agree": 2, "disagree": 0}, "on_each_pair's_order": {"agree": 1, "disagree": 0}, "mean_difference": -0.115, "mean_absolute_difference_as_percent_of_the_mean_size": 8.6, "mean_absolute_difference_in_changes_between_members_as_percent_of_their_mean_size": 37.5}, "rev-vdW-DF2 against r²SCAN+rVV10": {"on_each_member's_sign": {"agree": 2, "disagree": 0}, "on_each_pair's_order": {"agree": 1, "disagree": 0}, "mean_difference": 0.04, "mean_absolute_difference_as_percent_of_the_mean_size": 3.0, "mean_absolute_difference_in_changes_between_members_as_percent_of_their_mean_size": 25.0}, "RPBE against r²SCAN+rVV10": {"on_each_member's_sign": {"agree": 2, "disagree": 0}, "on_each_pair's_order": {"agree": 1, "disagree": 0}, "mean_difference": -0.14, "mean_absolute_difference_as_percent_of_the_mean_size": 10.5, "mean_absolute_difference_in_changes_between_members_as_percent_of_their_mean_size": 25.0}}}]}